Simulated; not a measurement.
{"formula": "Ca2Ge3O8", "space_group": "C2/m", "property": "Seebeck coefficient against doping and temperature", "of": {"carriers": "electrons"}, "method": {"name": "Boltzmann equation at a constant relaxation time, on HSE06's bands with spin–orbit coupling, as our own script fitted them to its levels and r²SCAN's", "program": "The DFT code and BoltzTraP2 26.3.1"}, "notes": ["BoltzTraP2 interpolated the bands from 348 k-points that symmetry leaves distinct, and misses further points near the edges by about 2 meV.", "Each mass is that of one parabolic band with as many electrons and the same conductivity or Seebeck coefficient.", "The values without an axis are for grains of all orientations side by side. In so low a symmetry the axes are the conductivity's principal ones, which are found anew at each doping and temperature.", "While one sign of carrier conducts, the coefficient depends on how the relaxation time changes with energy, and not on its length. The second set of values has scattering in proportion to the density of states, which in doped crystals missed measurements by more, nearly always falling short, and sometimes had the wrong sign.", "The highest power factor is sought among the dopings of 10¹⁷ to 10²¹ per cm³ that give the coefficient the carriers' own sign, and leave the Fermi level within 0.5 eV of the gap.", "Doping only moves the Fermi level in the static crystal's bands, which is crude at 10²¹ per cm³. Phonon drag and polarons are left out, and whether the crystal can be so doped or so heated isn't calculated.", "The remaining notes are on the crystal's structure and ground state.", "The gap in r²SCAN is typically 20 to 30% too narrow, by our tests."], "caution": "Some of these results are doubtful; see the notes after them.", "structure": {"cell": {"a": 11.143, "b": 5.88, "c": 4.92, "beta": 110.17}, "sites": [["Ca", "4i", 0.2771, 0, 0.8354], ["Ge", "2a", 0, 0, 0], ["Ge", "4h", 0, 0.2642, 0.5], ["O", "4i", 0.0972, 0, 0.4031], ["O", "4i", 0.3948, 0, 0.5387], ["O", "8j", 0.0983, 0.2205, 0.8899]], "relaxed_in": "r²SCAN", "starting_structure": "a calculated one from the Open Quantum Materials Database"}, "values": {"net_doping_per_cm3": [1e+18, 1e+19, 1e+20, 1e+21], "seebeck_coefficient_microvolt_per_K": {"300 K": [-373, -185, -55, null], "600 K": [-463, -269, -103, null], "900 K": [-517, -321, -142, null]}, "seebeck_coefficient_with_scattering_by_density_of_states_microvolt_per_K": {"300 K": [-324, -144, -34, null], "600 K": [-414, -222, -69, null], "900 K": [-466, -271, -101, null]}, "seebeck_coefficient_by_axis_microvolt_per_K": {"best conducting": {"300 K": [-373, -186, -56, null], "600 K": [-464, -270, -104, null], "900 K": [-518, -322, -144, null]}, "second": {"300 K": [-372, -185, -55, null], "600 K": [-462, -268, -103, null], "900 K": [-516, -320, -141, null]}, "third": {"300 K": [-372, -185, -54, null], "600 K": [-462, -268, -102, null], "900 K": [-515, -319, -140, null]}}, "conductivity_over_relaxation_time_1e18_per_ohm_m_s": {"300 K": [0.072, 0.71, 6.8, null], "600 K": [0.07, 0.7, 6.7, null], "900 K": [0.068, 0.68, 6.6, null]}, "conductivity_over_relaxation_time_by_axis_1e18_per_ohm_m_s": {"best conducting": {"300 K": [0.089, 0.88, 8.5, null], "600 K": [0.087, 0.87, 8.4, null], "900 K": [0.085, 0.85, 8.3, null]}, "second": {"300 K": [0.07, 0.69, 6.5, null], "600 K": [0.068, 0.67, 6.4, null], "900 K": [0.066, 0.65, 6.3, null]}, "third": {"300 K": [0.057, 0.57, 5.3, null], "600 K": [0.056, 0.55, 5.3, null], "900 K": [0.054, 0.54, 5.1, null]}}, "fermi_level_above_the_conduction_band_bottom_eV": {"300 K": [-0.05, 0.03, 0.19, null], "600 K": [-0.15, -0.02, 0.18, null], "900 K": [-0.27, -0.09, 0.16, null]}, "conductivity_mass_in_electron_masses": {"300 K": [0.39, 0.39, 0.42, null], "600 K": [0.4, 0.4, 0.42, null], "900 K": [0.41, 0.41, 0.43, null]}, "seebeck_mass_in_electron_masses": {"300 K": [0.39, 0.39, 0.4, null], "600 K": [0.39, 0.4, 0.4, null], "900 K": [0.4, 0.4, 0.41, null]}, "highest_power_factor_over_relaxation_time_1e10_W_per_m_K2_s": {"300 K": 2.6, "600 K": 7.4, "900 K": 13}, "doping_at_that_power_factor_per_cm3": {"300 K": 2e+19, "600 K": 6e+19, "900 K": 1e+20}, "seebeck_coefficient_at_that_power_factor_microvolt_per_K": {"300 K": -129, "600 K": -131, "900 K": -135}, "gap_of_these_bands_eV": 5.06}, "ground_state": {"method": "r²SCAN", "program": "dft", "energy_above_hull_meV_per_atom": 18, "magnetic_order": "none"}, "notes_on_the_results": {"notes": ["The bands are r²SCAN's, corrected by a fit to HSE06's own levels at 42 k-points. Near the edges the fit misses a point that is left out of it by about 7 meV, on average.", "The bands have a gap of 5.06 eV, against a gap of 3.89 eV in r²SCAN with spin–orbit coupling.", "Within 0.3 eV of their bottom, the conduction bands have minima at Γ (one valley).", "A null Seebeck coefficient at one doping is where the Fermi level would lie over 0.5 eV beyond the gap, which wasn't calculated."], "on_the_method": {"known_error": "In our only tests with gaps over 1 eV in r²SCAN, on three oxides and TiCoSb, whose gaps reach 2.2 eV, it fell short of all 14 measured coefficients, typically by a third."}}, "run_times": {"this_property": ["r²SCAN+SOC single point with band energies, 6 runs (13 atoms, 60 k-points): from 11 s (bands at 12 k-points) to 28 s (bands at 124 k-points) on 16 vCPUs (AMD EPYC), summing to 2.0 min.", "Gaussian-process model of a hybrid's correction to the bands, 3 runs: 3 to 4 s each on 4 vCPUs (AMD EPYC), summing to 10 s.", "HSE06+SOC single point with band energies, 2 runs (13 atoms, 30 k-points, light settings): 86 s (bands at 12 k-points) and 92 s (bands at 18 k-points) on 16 vCPUs (AMD EPYC).", "BoltzTraP2, band interpolation and Boltzmann transport (13 atoms, 11 bands, 348 irreducible k-points): 11 s on 4 vCPUs (AMD EPYC).", "BoltzTraP2, band interpolation and search for valleys (13 atoms, 11 bands, 348 irreducible k-points): 6 s on 4 vCPUs (AMD EPYC).", "Together these used 81 vCPU-minutes."]}}